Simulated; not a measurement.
{"material": "amorphous La₆₁Hf₃₄Ta₅ oxide", "nominal_atomic_percent": {"Hf": 12.5, "La": 22.43, "O": 63.24, "Ta": 1.84}, "how_its_cells_were_made": "The learned potential PET-MAD-S 1.6 cooled 6 melts of about 99 atoms (starting temperature 4200 to 4500 K) at 93 to 99 K/ps, with its pressure corrected to DFT's, to 45% of their starting temperature, and then to 300 K in a few ps. VASP, in r²SCAN+rVV10 without spin, then relaxed each glass's atoms and volume at 0 K. Springs kept the hot anions from pairing. So fast a quench leaves more disorder than a real glass has, and the composition may really crystallise or unmix.", "cell": "Number 3 of 6. One cell's values scatter about the glass's.", "atoms_in_the_cell": {"Hf": 13, "La": 22, "O": 64, "Ta": 2}, "structure": {"method": "A learned potential's quench, last relaxed in r²SCAN+rVV10 by our DFT code.", "cubic_cell_side_angstrom": 11.4, "positions_angstrom": {"Hf": [[5.07, 0.65, 10.9], [7.67, 10.12, 1.8], [7.9, 6.31, 2.0], [5.25, 6.1, 9.34], [1.61, 3.25, 3.21], [6.97, 1.34, 4.68], [4.45, 0.7, 2.69], [8.44, 8.23, 10.08], [8.35, 5.12, 9.82], [1.02, 4.54, 6.04], [1.9, 9.91, 3.39], [10.5, 3.29, 9.05], [10.98, 6.83, 8.4]], "La": [[4.48, 4.07, 5.34], [3.07, 7.23, 6.74], [11.25, 8.68, 0.76], [10.21, 0.51, 3.03], [6.93, 2.42, 8.0], [4.28, 4.06, 0.88], [9.11, 3.82, 4.2], [11.12, 4.53, 0.81], [7.62, 2.74, 0.99], [4.62, 8.83, 0.58], [2.68, 6.54, 2.98], [10.75, 6.96, 4.06], [5.8, 9.46, 8.25], [7.7, 6.2, 6.46], [1.92, 10.15, 9.29], [9.34, 0.05, 10.15], [1.55, 1.25, 0.56], [5.34, 8.83, 4.39], [2.74, 3.27, 8.79], [8.63, 10.11, 6.07], [3.87, 0.44, 6.21], [11.17, 1.33, 6.43]], "O": [[3.74, 11.14, 0.96], [5.0, 1.81, 4.38], [1.41, 6.21, 9.0], [6.31, 11.12, 3.23], [6.77, 1.36, 10.07], [6.25, 10.48, 0.32], [1.56, 6.23, 5.14], [8.91, 9.36, 0.27], [10.5, 5.27, 9.64], [6.41, 4.55, 9.96], [10.44, 8.53, 5.81], [2.29, 3.01, 5.19], [8.07, 2.08, 3.16], [0.45, 2.71, 10.33], [11.21, 3.22, 4.92], [3.6, 5.07, 10.01], [1.02, 6.45, 0.38], [11.39, 2.35, 2.16], [5.55, 5.88, 7.44], [3.63, 10.84, 4.11], [2.83, 4.84, 7.0], [2.21, 8.6, 11.01], [4.35, 9.43, 6.53], [0.91, 8.22, 2.86], [0.55, 5.04, 3.05], [9.58, 1.66, 8.37], [0.57, 3.26, 7.65], [1.03, 8.46, 7.75], [10.75, 5.74, 6.65], [6.38, 7.71, 9.86], [8.86, 10.02, 3.43], [8.75, 0.44, 1.09], [9.83, 7.14, 1.97], [7.04, 3.22, 5.54], [8.73, 6.83, 8.52], [8.28, 6.1, 4.12], [3.57, 8.74, 2.65], [7.03, 8.39, 6.22], [3.48, 4.33, 3.19], [3.58, 2.02, 10.6], [2.66, 1.57, 2.68], [1.99, 3.7, 1.12], [3.81, 6.55, 0.61], [9.05, 0.96, 5.29], [6.45, 4.92, 1.65], [0.72, 10.74, 1.97], [0.24, 11.02, 10.54], [4.28, 10.8, 9.47], [8.3, 6.5, 11.3], [6.51, 0.26, 6.41], [0.44, 10.93, 4.72], [1.95, 8.89, 5.22], [1.72, 11.21, 7.14], [8.09, 9.83, 8.87], [10.55, 10.64, 7.28], [4.41, 6.75, 4.78], [10.5, 8.21, 9.82], [6.77, 8.21, 2.1], [5.41, 1.88, 1.26], [3.81, 7.62, 9.19], [8.47, 4.2, 8.0], [9.04, 4.48, 2.0], [9.09, 3.42, 10.66], [4.54, 2.45, 7.41]], "Ta": [[2.42, 6.72, 10.57], [0.52, 9.63, 6.29]]}}, "density": {"method": "The volume that VASP's r²SCAN+rVV10 gave after the learned potential's quench.", "known_error": "It was 4% from the measured density (root mean square) in 45 oxide glasses and dense films.", "g_per_cm3": 7.58}, "thermal_conductivity": {"method": "Calculated by the harmonic theory of Allen and Feldman, in r²SCAN+rVV10 without spin, by our plane-wave PAW DFT code. That relaxed the cell's atoms again at its volume, to 0.003 eV/Å, and found its force constants by perturbation theory, at 500 eV and Γ. They were interpolated to 4×4×4 wavevectors, with the long-ranged forces of the Born charges. A mode's diffusivity sums its couplings to the others by the heat flux, and we gave that sum's delta function a Gaussian's standard deviation of 0.91 meV, which is four spacings of the lower half of the modes. The modes have Bose–Einstein statistics, and the structure is frozen at every temperature. Anharmonicity, the long free paths of sound waves, any electrons' heat and a film's interfaces are left out.", "known_error": "It usually reads low, and it failed its check on films. For about 55 bulk oxide glasses at room temperature, it gave a median 0.8 of the measured value, and 0.65 to 1.1 for eight in ten. About a quarter of those were measured as diffusivities, which we multiplied by our own heat capacities. For 19 oxide and nitride films the median was 0.8 too, but that range was 0.5 to 1.6, and it predicted the changes between one laboratory's films no better than assuming none. In–Zn and In–Ga–Zn oxides read 0.45 to 0.75, and no oxide of Hf or Zr could be checked. Other temperatures are nearly unchecked, and the cold values can be much lower still, as Si₃N₄'s was at 100 K.", "at_300_k_w_per_m_k": 0.719, "along_x_y_and_z_at_300_k_w_per_m_k": [0.73, 0.73, 0.698], "by_temperature_w_per_m_k": {"100 K": 0.399, "150 K": 0.528, "200 K": 0.618, "250 K": 0.678, "300 K": 0.719, "400 K": 0.768, "500 K": 0.794, "600 K": 0.809}}, "dielectric_response": {"method": "Perturbation theory in r²SCAN+rVV10 by our DFT code, on a shifted 2×2×2 mesh, with the ions' part from the harmonic modes at Γ. One soft mode can dominate that part in a cell.", "known_error": "These weren't themselves checked against measurements. In 356 oxide cells both constants were a median 2% above those of a method in VASP, whose static constant erred by about 25% against measured oxides. That one was 1.6 to 1.8 times too high for five of nine films with much La or Zr, and only 0.4 to 0.6 of the four highest measured constants, those of Nb₂O₅, SrTa₂O₆, LaLuO₃ and a bismuth borate.", "electronic_dielectric_constant": 4.36, "static_dielectric_constant": 29.3, "mean_born_charges_e": {"Hf": 4.9, "La": 4.18, "O": -2.61, "Ta": 5.65}}, "run_times": ["r²SCAN+rVV10 relaxation, perturbation theory with a field and Allen–Feldman sums in our DFT code (101 atoms): 783 s on 16 vCPUs (AMD EPYC)."]}